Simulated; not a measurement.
{"title": "Diffusion of Cu through CsCl-type RuSi, by Ru vacancies", "series": ["Cu in silicides, on a metal's site", "Guests in CsCl-type RuSi, on the Ru site"], "method": "Plane-wave PAW DFT in our DFT code, in a neutral periodic cell of the ideal crystal, of fixed size, at 0 K, with no zero-point energy or spin–orbit coupling. The learned potential PET-OMat-S 1.0 proposed starting structures, and gives none of the values. r²SCAN relaxed them with quicker settings: a 2×2×2 k-mesh, a smearing of 0.2 eV, coarser grids, larger cores for a host's late metals, and plane waves that fade out around 390 eV. r²SCAN's energies are single points at those structures, on a 6×6×6 mesh (interpolated from a coarser one) with that cutoff at 450 eV and a search for lower electronic and magnetic states, and are extrapolated from a smearing of 0.1 eV to none. PBEsol, RPBE and optB86b-vdW gave single points on the coarse mesh, with spin only where r²SCAN has moments and with those structures stretched to each one's own lattice, and take r²SCAN's correction for the mesh.", "search": "The potential found 5 forms and tried 26 paths between them. r²SCAN then made 6 relaxations, screened the saddles that could matter by single points, and made 2 climbing-image elastic bands, from bent starts. No saddle's vibrations were calculated. The search allows one vacancy, within 5.3 Å of the guest, and at most one host atom on a wrong site, so it leaves out clusters of vacancies. This is diffusion through the perfect lattice, while in a real film grain boundaries are often much faster.", "definitions": "The migration barrier is the highest saddle of the lowest path found on which the guest can travel without end, over the defect's lowest form. The pair has to travel as a whole, so the vacancy must also get round the guest, or leave it and come back. A binding energy is positive where the two attract. The activation energies are the highest saddle over the lone guest on its site, with and without the cost of making the vacancy, and hold at low temperature while few guests are paired. But where a vacancy costs less than the binding energy, most guests on these sites are paired in equilibrium, so the one with equilibrium vacancies counts from the pair, and equals the migration barrier. Clusters aren't allowed for. A guest that prefers another sort of site has to pay that difference too. A removed host atom goes to a reservoir at either of two limits. Each is where the host meets that pure element (hexagonal close-packed Ru; diamond-cubic Si) or, if that comes first, where the other element's vacancies cost nothing. Each method has its own limits, which are named as in r²SCAN. These are outer bounds, which ignore antisites, the host's other compounds and any that the guest would form. A relaxation volume is by how much the defect would swell a free crystal, and directions are on the conventional cell's three axes.", "known_errors": "Against measurements, the main method's activation energies with equilibrium vacancies, taken at a pure element's chemical potential or midway between the two and not at these records' narrower limits, were 51% off on average (2.25 eV, and at worst 101% too high, for Mo in MoSi₂) for 10 cases in TiC, ZrC, NbC, NiAl, MoSi₂, TiSi₂, CoSi₂ and TiN, and 9 were too high. That misses our mark for the values. The other functionals erred alike. The cell's size and the search's limits explain a part. The rest, which wasn't tested, is probably that real samples are off stoichiometry, and diffuse by clusters of defects or along boundaries. So diffusion in a real film may be many decades faster. The barrier wasn't checked apart from the other terms. In tests, a final mesh 1.6 times as dense moved 9 barriers by 0.01 eV on average (0.4% of their size, and 0.03 eV at most), and 21 vacancies' formation energies by 0.03 eV on average (1.4% of their size, and 0.13 eV at most). Cells of twice the size moved 14 barriers by 0.09 eV on average (3.0% of their size, and 0.39 eV at most), and 12 vacancies' formation energies by 0.07 eV on average (2.3% of their size, and 0.29 eV at most). VASP in our DFT code's place moved 7 barriers by 0.01 eV on average (0.3% of their size, and 0.02 eV at most), and 4 vacancies' formation energies by 0.01 eV on average (0.3% of their size, and 0.02 eV at most). The search can miss a lower path or form. Of 53 routes that a test searched again, twice as hard and with other potentials, 4 ended with a saddle or a resting form over 0.1 eV lower, and 2 with one that much higher, by up to 23% of the barrier. Binding energies are less sure in proportion. The denser mesh moved 7 of them by 0.03 eV on average (9% of their size, and 0.06 eV at most), and the larger cells moved 10 by 0.04 eV (10%, and 0.14 eV at most).", "doubts": ["Some of these results are doubtful; see the notes after them."], "host": {"name": "CsCl-type RuSi", "structure": "CsCl type", "space_group": "Pm-3m (221)", "r²SCAN lattice constants, Å": [2.914, 2.914, 2.914], "r²SCAN bulk modulus, GPa": 279, "supercell": "108 sites, at least 12.36 Å from their images", "formation energy, eV per atom": {"r²SCAN": -0.65, "PBEsol": -0.71, "RPBE": -0.6, "optB86b-vdW": -0.59}, "r²SCAN mean Bader charges, e": {"Ru": -0.78, "Si": 0.78}, "r²SCAN chemical potentials, in eV from the pure elements'": {"Si-rich": {"Ru": -1.3, "Si": 0.0}}}, "values": {"migration barrier, eV": {"r²SCAN": 3.72, "PBEsol": 3.6, "RPBE": 3.23, "optB86b-vdW": 3.38}, "vacancy's formation energy, eV": {"against pure Ru": {"r²SCAN": 1.98, "PBEsol": 2.03, "RPBE": 1.86, "optB86b-vdW": 1.89}, "Ru-rich (where Si vacancies cost nothing)": {"PBEsol": 1.52, "RPBE": 1.13, "optB86b-vdW": 1.31}, "Si-rich": {"r²SCAN": 0.68, "PBEsol": 0.6, "RPBE": 0.66, "optB86b-vdW": 0.71}}, "activation energy with equilibrium vacancies, eV": {"Ru-rich (where Si vacancies cost nothing)": {"r²SCAN": 4.57, "PBEsol": 5.02, "RPBE": 4.29, "optB86b-vdW": 4.61}, "Si-rich": {"r²SCAN": 4.3, "PBEsol": 4.1, "RPBE": 3.82, "optB86b-vdW": 4.01}}, "binding energy of the lowest pair, eV": {"r²SCAN": 0.1, "PBEsol": 0.09, "RPBE": 0.07, "optB86b-vdW": 0.08}, "activation energy at a fixed concentration of vacancies, eV": {"r²SCAN": 3.62, "PBEsol": 3.5, "RPBE": 3.16, "optB86b-vdW": 3.3}, "r²SCAN binding energy of a pair 5.05 Å apart, partly with the quicker settings, eV": 0.0, "the path's highest hop that moves the guest": {"in which": "the guest moves 3.03 Å", "its top over the lowest pair, eV": {"r²SCAN": 1.91, "PBEsol": 1.9, "RPBE": 1.64, "optB86b-vdW": 1.72}}, "directions": "That barrier is for travel in all three dimensions."}, "rates": {"about": "Each is log₁₀ of a rate in s⁻¹, as ν exp(−E/kT) with that functional's energy. ν is 4.4 THz, the frequency in a sine-shaped well of the limiting hop's r²SCAN height, length and mass. That leaves out the entropy and the number of equivalent hops, which can add two or more decades, and an error of 0.1 eV is 0.75 decades at 400 °C.", "one pair's passages over the highest saddle": {"100 °C": {"r²SCAN": -37.6, "PBEsol": -35.9, "RPBE": -31.0, "optB86b-vdW": -32.9}, "400 °C": {"r²SCAN": -15.2, "PBEsol": -14.3, "RPBE": -11.6, "optB86b-vdW": -12.6}, "800 °C": {"r²SCAN": -4.8, "PBEsol": -4.2, "RPBE": -2.5, "optB86b-vdW": -3.2}}}, "the lowest form, in r²SCAN": {"form": "The guest is on a site of Ru, 0.01 Å from its centre. Empty site: Ru (4.1 Å from the guest).", "guest's nearest atoms' distances, Å": {"Si": [2.51, 2.51, 2.52, 2.52, 2.53, 2.53, 2.57, 2.57], "Ru": [2.88, 2.88, 2.9, 2.91, 2.93, 2.94]}, "guest's Bader charge, e": 0.0, "guest's Bader volume, Å³": 10.7, "guest's moment, μB": 0.0, "relaxation volume, Å³": -5.7, "atoms around the guest (x y z from it, Å)": "Si 1.46 -1.45 -1.44; Si 1.46 1.45 -1.44; Si -1.45 -1.45 1.46; Si -1.45 1.45 1.46; Si -1.46 1.45 -1.46; Si -1.46 -1.45 -1.46; Si 1.54 1.36 1.54; Si 1.54 -1.36 1.54; Ru 0.00 -2.88 0.01; Ru 0.00 2.88 0.01; Ru 0.00 0.00 -2.90; Ru -2.91 0.00 0.00; Ru 2.93 0.00 -0.01; Ru -0.01 0.00 2.94"}, "the highest saddle, in r²SCAN": {"on a hop in which": "an atom of Ru moves 2.9 Å", "that atom's nearest atoms' distances, Å": {"Si": [2.22, 2.22, 2.35, 2.35]}, "guest's nearest atoms' distances, Å": {"Si": [2.44, 2.44, 2.5, 2.51, 2.55, 2.55, 2.6, 2.6], "Ru": [2.76, 2.8, 2.85, 2.85, 3.1]}, "guest's Bader charge, e": -0.1, "guest's Bader volume, Å³": 11.1, "guest's moment, μB": 0.0, "relaxation volume, Å³": 3.1, "atoms around the guest (x y z from it, Å)": "Si -1.40 1.47 -1.34; Si -1.40 -1.48 -1.34; Si 1.57 1.43 -1.33; Si 1.57 -1.43 -1.33; Si 1.56 -1.40 1.46; Si 1.56 1.40 1.46; Si -1.39 1.45 1.64; Si -1.39 -1.45 1.64; Ru 0.09 0.00 -2.76; Ru -2.80 0.00 0.16; Ru 0.09 2.84 0.17; Ru 0.09 -2.84 0.17; Ru 3.10 0.00 0.06"}, "path": {"about": "Energies here are r²SCAN's with the quicker settings, over form A, which is the lowest with the final ones. These hops can be repeated without end, and each round advances the guest by 2.06 Å along [1 0 -1] on average.", "forms": {"A": {"energy, eV": 0.0, "form": "The guest is on a site of Ru, 0.01 Å from its centre. Empty site: Ru (4.1 Å from the guest)."}, "B": {"energy, eV": 0.01, "form": "The guest is on a site of Ru, 0.06 Å from its centre. Empty site: Ru (3.0 Å from the guest)."}}, "hops": [{"from": "A", "to": "B", "in which": "an atom of Ru moves 2.9 Å"}, {"from": "B", "to": "B", "in which": "the guest moves 3.03 Å", "top, eV": 1.77}, {"from": "B", "to": "A", "in which": "an atom of Ru moves 2.9 Å"}]}, "notes_on_the_results": {"doubts": ["A host atom's hop limits the path, and atoms can take wrong sites well under its top. Cycles with two host atoms on wrong sites weren't tried, so the barrier is an upper bound."]}, "run_times": ["r²SCAN relaxation of the perfect supercell, in our DFT code (108 atoms): 90 s on 16 vCPUs (Intel Xeon).", "r²SCAN single points at the full cutoff, on the fine mesh with a search for lower electronic states, and on the coarse mesh, in our DFT code, 7 runs (107 to 108 atoms): 42 to 56 s each on one H100.", "single points in PBEsol, RPBE, optB86b-vdW, in our DFT code, 4 runs (107 to 108 atoms): 10 to 44 s each on one H100.", "relaxations of a reference crystal or molecule in each functional, in our DFT code, 8 runs (1 to 8 atoms): 6 to 13 s each on 8 vCPUs (AMD EPYC).", "a search for forms and paths with the learned potential PET-OMat-S 1.0, which only proposes structures (107 atoms): 335 s on 8 vCPUs (Intel Xeon).", "a stretch of the search for the lowest path, which is many r²SCAN relaxations and elastic bands, in our DFT code (107 atoms): 61 s on one H100.", "a search for single sites' forms with the learned potential PET-OMat-S 1.0, which only proposes structures, 2 runs (107 to 108 atoms): 35 to 286 s each on 4 vCPUs (Intel Xeon).", "r²SCAN relaxations of one site, in our DFT code, 2 runs (107 to 108 atoms): 34 to 37 s each on 8 vCPUs (AMD EPYC)."]}